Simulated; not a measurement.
{"step": "a step that breaks C121–H287, Si136–H286, O156–Al248 and Al197–O278 and forms Si106–C121, Si136–H287, O159–Al221, Al197–O238, Al200–H286, Al210–O226, O223–Al273 and Al268–H286, which the search gave in place of Si–H + H in a bond of the channel → bare Si + H₂, in a cell of charge −1", "site": "a dangling bond on Si, backed by three C", "place": "0.9 Å into the 4H-SiC from interface 1, the Si face, (0001), of 4H-SiC under Al₂O₃", "stack": "Al₂O₃ on 4H-SiC(0001)", "model": "The clean cell has 285 atoms and is 11.1 × 11.1 Å in the plane. It repeats 12 Å of 4H-SiC and 12 Å of amorphous Al₂O₃, with no vacuum. The cell is a periodic stack of 12 Å of 4H-SiC(0001), at its own r²SCAN lattice in the plane, and 12 Å of amorphous Al₂O₃, of about 3.1 g/cm³. The channel's two faces have 13 Si–O, 7 C–Al, 6 C–O, 2 C–H and 2 Si–H bonds. The film has just enough oxygen to close every shell. The learned potentials NEP89 and PET-MAD melted the film and cooled it over about 90 ps, with restraints that kept the faces' chosen bonds, the layers and a small dipole, and kept it from crystallising. It was chosen from several such quenches for a clean gap and a weak field in the channel, in r²SCAN. r²SCAN made and undid 12 defects in it, to let it settle, and relaxed its atoms and its period. A real interface has many local structures, and this is only one model. The disorder of so small a cell leaves a built-in field of about 0.9 V/nm in the film, in HSE06, which shifts its levels with depth.", "method": "Plane-wave PAW DFT in our DFT code, with waves that fade out about a cutoff of 510 eV and end at 561, the one k-point (¼, ¼, ¼) and 0.01 eV of Gaussian smearing. A model of springs sketched routes for this step, with its possible partners and the sides from which they meet. PET-MAD and another learned potential followed those, and proposed 7 routes. The meta-GGA r²SCAN took a single point at each one's top, and relaxed the ends of each, with all atoms free in a fixed lattice. It ran a climbing-image nudged elastic band of five inner images on 1 of them. The screened hybrid HSE06 then relaxed that route's ends and band again. The values in the double range-separated hybrid HISS are single points on HSE06's structures. A charge's periodic images are removed by this study's own solution of Komsa and Pasquarello's model for layered dielectrics. A band edge is the bulk's in the same functional, lined up by the potential in its layer. Every functional's start, top and end were solved with a search for lower electronic states. This is one step at one site of one model, and another mechanism can be lower. The energies have no vibrations, tunnelling or temperature.", "known_errors": "Against 10 measured activation energies of H₂'s reaction with dangling bonds and of the H's loss, with zero-point terms, HSE06 was 0.35 eV off on average (16% of their size). That missed our marks, but beat predicting no change between like cases. The others' mean misses were: HISS 0.36 eV (17%), r²SCAN 0.39 eV (18%). At the Si and Ge of a channel, its barriers counted from H₂ in the gas were on average 0.33 eV too low (21%), and its energies to free an H atom 0.48 eV too high (18%). Some of the measured barriers count from H₂ dissolved in the oxide, which could move that first error by 0.1 eV (6%) either way. Those are all in Si, SiGe, SiC or SiO₂, and no other material's, passivant's or step's energy was checked. This stack's HSE06 barrier for holes from 4H-SiC into amorphous Al₂O₃, at its (0001) face, is 0.25 eV (14%) under one laboratory's measurement. This stack's HSE06 barrier for electrons from 4H-SiC into amorphous Al₂O₃, at its (0001) face, is 0.89 eV (57%) under one laboratory's measurement. In 162 cases drawn at random, a wider search from another seed found a top over 0.1 eV lower in r²SCAN for 11, by up to 1.05 eV (65% of its barrier). In 124 cases, VASP's r²SCAN barrier on the same structures differed by 0.01 eV on average (0.9%). A site alone was relaxed once from the clean stack's structure, with no search for lower forms. ", "notes": ["The path was begun for the named step, so a more direct one between these ends can be much lower.", "In HSE06 and r²SCAN the step between the relaxed ends differs from its name, as H286–H287 is parted at both ends.", "In HSE06 and r²SCAN H287 starts on C121 alone, and not midway in a bond.", "In HSE06 the path passes a well of at least 0.66 eV, so it is more than one step, and only one of its tops was climbed.", "In r²SCAN the path passes a well of at least 0.67 eV, so it is more than one step, and only one of its tops was climbed."], "conventions": "The reaction energy is the end's less the start's. Each is this route's own local minimum, with the reactants or the products side by side, and their lowest form can lie well under it. Atoms keep their numbers in the clean stack, but for added ones and the site's own H, which follow those, and z runs across the layers. Each near atom is given in one periodic image, so a bond may cross the cell's edge. An IAO charge is an atom's charge in our DFT code's intrinsic atomic orbitals. This thin cell's gap is wider than the bulk's, so it can hold a carrier on atoms that it would leave in a thick layer.", "bonds_in_HSE06": {"broken": ["C121–H287", "Si136–H286", "O156–Al248", "Al197–O278"], "formed": ["Si106–C121", "Si136–H287", "O159–Al221", "Al197–O238", "Al200–H286", "Al210–O226", "O223–Al273", "Al268–H286"]}, "barrier_eV": {"HSE06": 1.01, "HISS": 1.2, "r²SCAN": 0.86}, "reverse_barrier_eV": {"HSE06": 3.46, "HISS": 3.8, "r²SCAN": 3.37}, "reaction_energy_eV": {"HSE06": -2.45, "HISS": -2.6, "r²SCAN": -2.51}, "eV over the neutral dangling bond alone, H₂ in the gas and an electron at the conduction edge of 4H-SiC": {"start": {"HSE06": 1.4, "HISS": 1.26, "r²SCAN": 1.63}, "top": {"HSE06": 2.41, "HISS": 2.46, "r²SCAN": 2.49}, "end": {"HSE06": -1.05, "HISS": -1.34, "r²SCAN": -0.89}}, "agreement_of_the_functionals": {"spread_of_the_barrier": "0.34 eV, or 34% of HSE06's barrier", "all_give_the_reaction_energy_one_sign": true}, "paths": {"HSE06": {"distance_along_it_angstrom": [0.0, 1.14, 2.53, 3.59, 5.27, 6.97, 8.63], "uncorrected_energy_eV": [0.0, 0.99, -2.23, -1.56, -1.67, -1.8, -2.4], "lengths_angstrom": {"Si106–C121": [2.95, 2.52, 1.89, 1.89, 1.85, 1.87, 1.88], "C121–H287": [1.1, 1.43, 2.37, 2.39, 2.46, 2.61, 2.69], "Si136–H286": [1.48, 1.47, 1.49, 1.58, 2.12, 2.87, 3.89], "Si136–H287": [2.27, 1.97, 1.67, 1.59, 1.47, 1.46, 1.47], "Si150–H287": [2.44, 2.27, 2.29, 2.39, 3.05, 3.21, 3.39], "O156–Al248": [2.04, 2.18, 2.32, 2.48, 2.41, 2.41, 2.44], "O159–Al221": [2.83, 2.5, 2.35, 2.19, 2.2, 2.22, 2.14], "Al197–O238": [2.52, 2.19, 2.11, 2.02, 2.05, 2.07, 2.06], "Al197–O278": [2.16, 2.37, 2.46, 2.56, 2.56, 2.54, 2.62], "Al200–H286": [2.69, 2.68, 2.69, 2.03, 1.62, 1.61, 1.88], "Al210–O226": [3.21, 3.2, 3.22, 3.44, 3.56, 2.98, 2.02], "O223–Al273": [2.43, 2.3, 2.33, 2.54, 2.7, 2.37, 2.02], "Al268–H286": [3.5, 3.47, 3.36, 3.29, 3.23, 2.27, 1.66], "H286–H287": [2.32, 2.04, 2.0, 1.98, 2.01, 2.02, 2.78]}}, "r²SCAN": {"distance_along_it_angstrom": [0.0, 1.05, 2.51, 3.48, 4.96, 6.57, 8.12], "uncorrected_energy_eV": [0.0, 0.83, -2.39, -1.72, -1.76, -1.97, -2.48], "lengths_angstrom": {"Si106–C121": [2.95, 2.55, 1.89, 1.89, 1.86, 1.87, 1.88], "C121–H287": [1.1, 1.42, 2.38, 2.39, 2.46, 2.6, 2.69], "Si136–H286": [1.48, 1.47, 1.49, 1.6, 2.15, 2.93, 3.86], "Si136–H287": [2.26, 1.97, 1.66, 1.58, 1.47, 1.46, 1.47], "Si150–H287": [2.43, 2.28, 2.3, 2.41, 2.98, 3.2, 3.39], "O156–Al248": [2.08, 2.21, 2.37, 2.45, 2.42, 2.39, 2.42], "O159–Al221": [2.73, 2.42, 2.29, 2.2, 2.21, 2.21, 2.14], "Al197–O238": [2.39, 2.13, 2.08, 2.03, 2.05, 2.06, 2.05], "Al197–O278": [2.24, 2.41, 2.49, 2.55, 2.56, 2.52, 2.59], "Al200–H286": [2.66, 2.67, 2.69, 1.99, 1.61, 1.63, 1.85], "Al210–O226": [3.22, 3.22, 3.24, 3.44, 3.49, 2.96, 2.03], "O223–Al273": [2.45, 2.32, 2.37, 2.56, 2.67, 2.37, 2.03], "Al268–H286": [3.48, 3.46, 3.34, 3.27, 3.14, 2.15, 1.66], "H286–H287": [2.31, 2.05, 2.0, 1.98, 1.98, 2.09, 2.75]}}}, "hydrogen's_vibrations_in_r²SCAN": {"moving_atoms_with_all_others_held": ["H286", "H287"], "harmonic_modes_per_cm": {"start": [835, 948, 1104, 1146, 2241, 2864], "top": ["603i", 738, 916, 1103, 1384, 2245], "end": [759, 768, 811, 1032, 1792, 2267]}, "zero_point_energy_to_add_eV": {"barrier": {"H": -0.171, "D": -0.121}, "reverse_barrier": {"H": -0.065, "D": -0.046}, "reaction_energy": {"H": -0.106, "D": -0.075}}}, "rates": {"about": "Estimates as (kT/h) exp(−barrier/kT), with any zero-point term above, and with no entropy or tunnelling. They are for atoms that already lie as at that end, so the supply of a reactant isn't in them. A barrier under 0.15 eV has none, nor has a path with no top between its ends, or an end that is held or that lies over a dip. The isotope ratio is from the harmonic partition functions of the modes above. An error of 0.1 eV is a factor of 18 at 125 °C, and of 6 at 400 °C.", "forward at 125 °C": {"log10_per_second": {"HSE06": 2.3, "HISS": -0.1, "r²SCAN": 4.2}, "spread_in_decades": 4.3, "rate_over_that_with_D_for_every_moving_H": 4.3}, "forward at 400 °C": {"log10_per_second": {"HSE06": 6.9, "HISS": 5.4, "r²SCAN": 8.0}, "spread_in_decades": 2.6, "rate_over_that_with_D_for_every_moving_H": 2.4}, "reverse at 125 °C": {"log10_per_second": {"HSE06": -30.1, "HISS": -34.4, "r²SCAN": -28.9}, "spread_in_decades": 5.5, "rate_over_that_with_D_for_every_moving_H": 1.9}, "reverse at 400 °C": {"log10_per_second": {"HSE06": -12.3, "HISS": -14.8, "r²SCAN": -11.6}, "spread_in_decades": 3.2, "rate_over_that_with_D_for_every_moving_H": 1.6}}, "electrons_in_HSE06": {"gap of 4H-SiC, eV": 3.13, "start": {"iao_charges": {"H286": -0.15, "H287": 0.15, "Si136": 0.95, "C121": -0.98, "Si150": 1.22}, "localised orbitals over the valence edge of 4H-SiC": [{"eV": 2.04, "spin": "both", "filling": 1.0, "largest_shares": {"Si106": 0.4, "C121": 0.07, "C105": 0.06}}]}, "top": {"iao_charges": {"H286": -0.15, "H287": -0.08, "Si136": 0.99, "C121": -0.94, "Si150": 1.27}, "localised orbitals over the valence edge of 4H-SiC": [{"eV": 2.38, "spin": "both", "filling": 1.0, "largest_shares": {"Si106": 0.26, "H287": 0.19, "C121": 0.08, "C95": 0.05}}]}, "end": {"iao_charges": {"H286": -0.28, "H287": -0.12, "Si136": 0.94, "C121": -1.1, "Si150": 1.29}}}, "ends_in_HSE06": {"start": [{"atom": "H286", "bonds_angstrom": {"Si136": 1.476}}, {"atom": "H287", "bonds_angstrom": {"C121": 1.097}}, {"atom": "Si136", "bonds_angstrom": {"H286": 1.476, "C121": 1.842, "C122": 1.872, "C133": 1.882}, "bond_angles_degrees": [98.9, 101.4, 104.0, 112.6, 117.8, 118.1]}, {"atom": "C121", "bonds_angstrom": {"H287": 1.097, "Si136": 1.842, "Si140": 1.863, "Si150": 1.894}, "bond_angles_degrees": [97.9, 98.2, 106.1, 111.5, 116.6, 121.9]}, {"atom": "Si150", "bonds_angstrom": {"O165": 1.67, "C121": 1.894, "C135": 1.896, "C129": 1.903}, "bond_angles_degrees": [91.4, 104.7, 105.3, 105.6, 121.2, 124.3]}], "end": [{"atom": "H286", "bonds_angstrom": {"Al268": 1.66, "Al200": 1.876}, "bond_angles_degrees": [155.6]}, {"atom": "H287", "bonds_angstrom": {"Si136": 1.472}}, {"atom": "Si136", "bonds_angstrom": {"H287": 1.472, "C121": 1.881, "C122": 1.883, "C133": 1.883}, "bond_angles_degrees": [105.9, 106.0, 110.0, 110.8, 111.6, 112.4]}, {"atom": "C121", "bonds_angstrom": {"Si106": 1.877, "Si136": 1.881, "Si150": 1.885, "Si140": 1.887}, "bond_angles_degrees": [108.0, 108.1, 109.7, 110.2, 110.3, 110.5]}, {"atom": "Si150", "bonds_angstrom": {"O165": 1.634, "C135": 1.866, "C129": 1.872, "C121": 1.885}, "bond_angles_degrees": [105.0, 107.8, 109.8, 110.0, 111.2, 112.9]}]}, "near_atoms_in_HSE06_angstrom": {"start": {"H287": [0.45, -0.41, 0.19], "C121": [0.38, -0.46, -0.91], "Al264": [-1.4, 0.19, 1.51], "Si136": [0.77, 1.29, -1.29], "H286": [0.98, 1.85, 0.06], "O165": [-1.74, -1.15, 0.35], "Si150": [-1.39, -1.04, -1.28], "O191": [-0.07, -0.86, 2.13], "Si140": [1.61, -1.84, -1.18], "O213": [-0.57, 1.75, 1.8], "O155": [1.71, -2.27, 0.42], "Al217": [-0.48, -2.51, 1.5], "Al273": [1.67, -0.94, 2.56], "C133": [-0.58, 2.37, -2.02], "C129": [-2.68, 0.16, -2.0], "O226": [2.14, 0.76, 2.62], "Al200": [0.88, 1.95, 2.75], "C122": [2.46, 1.67, -2.01], "O152": [3.86, 0.55, 0.28], "C135": [-1.84, -2.74, -1.98], "Si106": [0.22, -0.6, -3.85], "O163": [-0.41, 3.99, 0.23], "O223": [0.91, -3.25, 2.55], "Si149": [-0.61, -3.98, -1.34], "Si148": [-0.21, 4.1, -1.35], "O238": [3.22, -1.93, 2.39], "Al221": [2.46, -3.49, 1.53], "Al248": [-3.96, 1.58, 1.32], "O153": [3.04, 3.36, 0.29], "Si138": [2.87, 3.38, -1.4], "O156": [-4.56, -0.08, 0.28], "O189": [1.45, 3.7, 2.65], "Al268": [4.28, 2.24, 1.18], "O159": [4.66, -2.23, 0.28], "Al197": [5.05, -0.72, 1.14], "Al210": [0.38, 0.13, 5.23], "Al274": [2.73, 4.63, 1.63], "O278": [5.25, 1.11, 2.25], "O257": [4.12, 3.62, 2.43]}, "top, those over 0.1 Å from the start": {"H287": [0.0, 0.0, 0.0], "C121": [0.22, -0.46, -1.33], "Al264": [-1.33, 0.26, 1.39], "Si150": [-1.53, -1.09, -1.27], "Si140": [1.53, -1.8, -1.25], "O213": [-0.6, 1.85, 1.85], "O155": [1.63, -2.13, 0.38], "Si106": [0.3, -0.67, -3.84], "O223": [1.0, -3.1, 2.5], "O238": [3.3, -1.77, 2.32], "Al221": [2.54, -3.37, 1.44], "O156": [-4.67, -0.19, 0.31], "O159": [4.52, -2.39, 0.28], "Al197": [4.91, -0.86, 1.16]}, "end, those over 0.1 Å from the start": {"H287": [0.7, 1.01, 0.06], "C121": [0.24, -0.65, -2.0], "Al264": [-1.35, 0.32, 1.46], "Si136": [0.67, 1.08, -1.41], "H286": [2.65, 1.88, 1.84], "O165": [-1.42, -1.05, 0.22], "Si150": [-1.49, -1.12, -1.41], "O191": [-0.11, -0.77, 2.15], "Si140": [1.51, -1.89, -1.36], "O213": [-0.47, 1.85, 1.8], "O155": [1.48, -2.1, 0.28], "Al217": [-0.38, -2.39, 1.36], "Al273": [1.55, -1.04, 2.71], "C129": [-2.8, 0.1, -1.98], "O226": [1.76, 0.6, 3.37], "Al200": [1.03, 2.07, 2.76], "C122": [2.39, 1.61, -1.94], "O152": [3.81, 0.36, 0.3], "C135": [-1.92, -2.83, -2.01], "O223": [1.09, -2.98, 2.48], "O238": [3.3, -1.68, 2.32], "Al221": [2.64, -3.28, 1.35], "Al248": [-4.03, 1.68, 1.45], "O153": [3.05, 3.54, 0.26], "O156": [-4.73, -0.35, 0.3], "O189": [1.49, 3.87, 2.68], "Al268": [4.16, 2.34, 1.32], "O159": [4.35, -2.53, 0.29], "Al197": [4.83, -0.95, 1.15], "Al210": [0.51, 0.29, 4.94], "Al274": [2.75, 4.78, 1.64], "O278": [5.33, 1.32, 2.34], "O257": [4.2, 3.86, 2.43]}}, "run_times": ["r²SCAN relaxation in our DFT code (285 atoms): 49 s on 16 vCPUs (AMD EPYC).", "r²SCAN single point with a search for lower states in our DFT code, 5 runs (284 to 286 atoms): 80 to 331 s each on 16 vCPUs (AMD EPYC, AMD EPYC 9755, Intel Xeon).", "sketches of the reaction's routes from a model of springs: 4 s on 2 vCPUs (AMD EPYC).", "searches for saddles and their ends with a learned potential, and not DFT (286 atoms): 73 s on one shared H100.", "r²SCAN single point in our DFT code, 7 runs (286 atoms): 35 to 81 s each on 16 vCPUs (AMD EPYC, Intel Xeon, Intel Xeon Platinum 8488C).", "r²SCAN relaxation of a reaction's end in our DFT code, 15 runs (284 to 286 atoms): 85 to 639 s each on 16 vCPUs (AMD EPYC, Intel Xeon).", "search of the reaction's routes with the learned potential PET-MAD (286 atoms): 1,058 s on 16 vCPUs (Intel Xeon).", "r²SCAN elastic band in our DFT code (286 atoms): 2,201 s on 16 vCPUs (Intel Xeon).", "HSE06 relaxation in our DFT code (285 atoms): 221 s on 16 vCPUs (AMD EPYC).", "HSE06 single point with a search for lower states in our DFT code, 2 runs (284 to 285 atoms): 30 to 33 s each on one H200.", "HSE06 relaxation of a reaction's end in our DFT code, 2 runs (286 atoms): 267 to 322 s each on 16 vCPUs (AMD EPYC, Intel Xeon 6975P-C).", "HSE06 elastic band in our DFT code (286 atoms): 3,147 s on 32 vCPUs (Intel Xeon).", "HSE06 single point with a search for lower states in our DFT code, 3 runs (286 atoms): 29 to 30 s each on one H100.", "HSE06 relaxation of a reaction's end in our DFT code (284 atoms): 17 s on one H200.", "HISS single point with a search for lower states in our DFT code, 3 runs (286 atoms): 44 to 45 s each on one H100.", "HISS single point with a search for lower states in our DFT code, 2 runs (284 to 285 atoms): 42 to 75 s each on one H200.", "r²SCAN displacements of hydrogen in our DFT code, 3 runs (286 atoms): 345 to 743 s each on 16 vCPUs (AMD EPYC, Intel Xeon, Intel Xeon 6975P-C)."]}